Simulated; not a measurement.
{"formula": "HfTiFe4", "space_group": "F-43m", "property": "magnetocrystalline anisotropy and orbital moments", "method": {"name": "r²SCAN with spin–orbit coupling, by second variation with a local stand-in for r²SCAN's exchange–correlation kernel in the spins' response", "program": "dft", "known_error": "We haven't tested its orbital moments against measurements."}, "notes": ["Orbital moments are means over a site's atoms, within atomic spheres, in second variation, and positive where parallel to the atom's spin.", "The finest k-mesh has 432 points, with 58 empty bands and a smearing of 0.1 eV.", "The remaining notes are on the crystal's structure and ground state.", "r²SCAN can give a metal moments that are too large, or that the real one lacks, and can choose the wrong order."], "caution": "The crystal's structure or ground state is in some doubt; see the notes after the results.", "values": {"anisotropy_constant_MJ_per_m3": null, "spin_magnetisation_T": 0.99, "orbital_moments_μB": {"spins along a": {"Hf": -0.024, "Ti": -0.028, "Fe": 0.039}}}, "structure": {"cell": {"a": 6.934}, "sites": [["Hf", "4a", 0, 0, 0], ["Ti", "4c", 0.25, 0.25, 0.25], ["Fe", "16e", 0.6248, 0.6248, 0.6248]], "relaxed_in": "r²SCAN", "starting_structure": "a calculated one from the Alexandria database"}, "ground_state": {"method": "r²SCAN", "program": "dft", "energy_above_hull_meV_per_atom": 0, "magnetic_order": "ferrimagnetic"}, "notes_on_the_results": {"notes": ["Spin–orbit coupling is added to the collinear state by second variation. In r²SCAN the spin moments within atomic spheres are Hf −0.51, Ti −1.15, Fe 2.48 μB.", "The crystal and its order are cubic, so to second order in the coupling no direction is favoured. The fourth-order constant that is left isn't calculated. In a metal it is usually some hundredths of a MJ/m³, but can be much more where an atom has a large orbital moment.", "The remaining notes are on the crystal's structure and ground state.", "Learned potentials relaxed some other structures of this formula and put them higher, and DFT didn't calculate them, so one may still be lower."]}, "run_times": {"this_property": ["r²SCAN single point with force-theorem magnetic anisotropy (6 atoms, 432 k-points, spin-polarised): 43 s on 4 vCPUs (AMD EPYC)."]}}